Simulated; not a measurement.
{"formula": "SrYCuTe2S", "space_group": "Cmcm", "property": "electric field gradients and quadrupole couplings", "method": {"name": "r²SCAN+rVV10", "program": "dft", "known_error": "In our tests on 74 crystals, 83 quadrupole couplings of various elements lay typically 10% from the measured ones, and within 25% four times in five, though small ones can be far off."}, "notes": ["The gradients are for atoms at rest. Vzz is the tensor's principal value of largest size. A coupling is the size of eQVzz/h, for the isotope's tabulated quadrupole moment Q (Stone, IAEA, INDC(NDS)-0833, 2021).", "Spin–orbit coupling is left out, which can move the gradients at and beside Te. In our tests it moved some heavy elements' by next to nothing, and Bi's in Bi₂Se₃ by over half.", "The remaining notes are on the crystal's structure and ground state.", "r²SCAN+rVV10 puts Cu's and Ag's filled d levels too high, so such a compound's gap is typically 0.6 to 1.1 eV too narrow, and can close.", "With spin–orbit coupling a gap in r²SCAN+rVV10 is usually too narrow, so it needn't be nearer the real one than the gap without."], "structure": {"cell": {"a": 4.191, "b": 14.253, "c": 10.485}, "sites": [["Sr", "4c", 0, 0.2793, 0.25], ["Y", "4a", 0, 0, 0], ["Cu", "4c", 0, 0.5212, 0.25], ["Te", "8f", 0, 0.3538, 0.5656], ["S", "4c", 0, 0.9357, 0.25]], "relaxed_in": "r²SCAN+rVV10", "starting_structure": "a calculated one from the Open Quantum Materials Database"}, "values": {"sites": {"Sr": {"Vzz_1e21_V_per_m2": -0.42, "asymmetry": 0.71, "isotope": "87Sr", "quadrupole_coupling_size_MHz": 3.12, "highest_NQR_line_MHz": 0.498}, "Y": {"Vzz_1e21_V_per_m2": -1.25, "asymmetry": 0.71}, "Cu": {"Vzz_1e21_V_per_m2": -0.67, "asymmetry": 0.41, "Vzz_axis": "along a", "isotope": "63Cu", "quadrupole_coupling_size_MHz": 3.56, "highest_NQR_line_MHz": 1.83}, "Te": {"Vzz_1e21_V_per_m2": 12.9, "asymmetry": 0.43}, "S": {"Vzz_1e21_V_per_m2": 5.54, "asymmetry": 0.46, "isotope": "33S", "quadrupole_coupling_size_MHz": 9.3, "highest_NQR_line_MHz": 4.81}}}, "ground_state": {"method": "r²SCAN+rVV10", "program": "dft", "energy_above_hull_meV_per_atom": 25, "magnetic_order": "none"}, "notes_on_the_results": {"notes": ["By Löwdin's projections, Cu's d orbitals hold 9.81 electrons, and dxy + dx²−y² − (dxz + dyz)/2 − dz² is 0.00, with z along the axis of Vzz. These counts move charge from anions to cations, so they compare only between sites with like neighbours, and to about 0.03 electron. A positive imbalance makes Vzz more positive, but uneven p orbitals, which aren't counted, often outweigh it."]}, "run_times": {"this_property": ["r²SCAN+rVV10 single point with electric field gradients (12 atoms, 144 k-points): 26 s on 4 vCPUs (AMD EPYC).", "r²SCAN+rVV10 single point (12 atoms, 144 k-points): 39 s on 4 vCPUs (AMD EPYC).", "Together these used 4.3 vCPU-minutes."]}}